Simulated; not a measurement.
{"film": "amorphous SiO₂ of low density", "guest": "Cr", "method": "Plane-wave PAW DFT in our DFT code, at Γ, in fixed periodic cells with one added atom of the guest. Many starts were proposed by a learned potential, and r²SCAN found every structure here, with a cutoff of 330 eV, coarse grids and a held total spin. Energies are single points at those structures, with a free spin and the program's search for lower electronic states, in r²SCAN, r²SCAN+rVV10 and PBEsol at 570 eV, and in HSE06 and DD-PBE0 at 510 eV. (The cutoffs are smooth, and the program's warnings quote their upper ends, 10% higher.) Another method may prefer another site, spin or path than r²SCAN's. DD-PBE0 is PBE0 with 1/ε∞ of exact exchange, here 0.51. A full shell with a wide gap was tested for a magnetic state only in r²SCAN. There is no spin–orbit coupling, and no thermal or zero-point term. A cell's highest filled and lowest empty Kohn–Sham levels are given where they lie at the guest, shifted for its images, which can put them outside the gap.", "cells": "The film is modelled by 5 periodic cells, with no surface, which were chosen from 12 for a low energy and a wide gap. Each was built from chosen groups, with no dangling bond, by Wooten, Winer and Weaire's bond switching on our own rough springs, at a chosen 1.8 g/cm³, so its chemistry is assumed, and a deposited film has more defects. The learned potential PET-MAD-S 1.6 then relaxed each, with or without a brief anneal, and kept whichever of 60 or more local disturbances lowered it, and r²SCAN+rVV10 relaxed it to zero stress. This record uses 2 of them.", "check_against_measurements": "We found no measured energy of solution or charge level to check these against. Ten ions' bonds in silica, two silicate glasses and As₂Se₃ were a mean of 3.7% from those in X-ray absorption, and mostly too long, which missed our mark of 3%. The measured ions have compensating charges nearby, which these lack, and six are in a glass of another composition.", "known_errors": "Cells scatter by a median 0.14 eV, and in 10 trials another seed's first search moved the stablest energy by a mean of 0.15 eV (each about 6% of a typical one), and at worst by 0.65 eV. In cells four times as large, 9 energies at charge +1 moved by a mean of 0.02 eV (about 1%), 16 at +2 by 0.10 eV (2%), and 10 at higher charges by 0.25 eV (5%), and at worst by 0.53 eV. About a tenth of charged sites have a potential that is centred away from the guest, and can be further off. VASP's r²SCAN, at the same structures, differed from 21 energies of solution by a mean of 0.04 eV (1.5%). A search twice as hard found a site over 0.1 eV lower for 16 of 81 charges, and ended that much higher for 3. Real films have rarer and deeper sites, and other defects, than a few small cells do, and their density may differ.", "film_alone": {"atoms_in_a_cell": {"Si": 36, "O": 72}, "density_g_per_cm3": 1.97, "r²SCAN_permittivity_at_Γ_as_a_median_of_three_cells": {"static": 3.31, "optical": 1.98}, "gap_at_Γ_eV": {"r²SCAN": 6.48, "r²SCAN+rVV10": 6.36, "PBEsol": 5.73, "HSE06": 7.53, "DD-PBE0": 10.99}}, "definitions": "An energy of solution is that of moving one atom from its own crystal (antiferromagnetic bcc Cr, relaxed in each semilocal method on a dense mesh), or from the vacuum, to the lowest site found in a cell. Any electrons go to or from the middle of that method's gap. A real contact sets another Fermi level, and each eV higher adds the charge × 1 eV, so a negative energy needn't mean that the metal dissolves. A charge is the whole cell's, and needn't be the guest's oxidation state. Its images are corrected by Kumagai and Oba's scheme. Charges from 0 to +2 were tried. A learned potential relaxed over 100 starts in a cell, in its voids and its bonds, and at each charge r²SCAN relaxed the lowest few and some others. The guest replaces no atom, so a slow reaction with the film could end lower. A charge has values only if r²SCAN leaves no loose electron, hole or spin in the film in at least half of the cells, though the film's own bonds may take up or give a pair of electrons. A level under 0 or over the gap lies in a band. Two of the film's atoms count as bonded up to 0.33 Å over their covalent radii's sum, unless both are Si, Ge, B or P and they share two or more N, O or C neighbours. A bond is listed as broken or made only if their distance also changes by over 0.5 Å, and a metal's contacts with metals, Si or Ge aren't listed.", "stablest_charge_at_mid-gap": {"r²SCAN": "+1", "r²SCAN+rVV10": "+1", "PBEsol": "+1", "HSE06": "+1", "DD-PBE0": "+1"}, "its_mean_energy_of_solution_eV": {"from_its_crystal": {"r²SCAN": 1.78, "r²SCAN+rVV10": 1.72, "PBEsol": 2.88}, "from_the_free_atom": {"r²SCAN": -1.71, "r²SCAN+rVV10": -2.03, "PBEsol": -1.86, "HSE06": -1.78, "DD-PBE0": -2.31}}, "references'_moments_μB": {"the_free_atom": 6.0, "an_atom_of_its_crystal": {"r²SCAN": 2.4, "r²SCAN+rVV10": 2.4, "PBEsol": 0.0}}, "mean_charge_levels_over_the_valence_edge_eV": {"r²SCAN": {"+2/+1": 2.1, "+1/0": 4.22}, "r²SCAN+rVV10": {"+2/+1": 2.1, "+1/0": 4.25}, "PBEsol": {"+2/+1": 1.86, "+1/0": 3.6}, "HSE06": {"+2/+1": 3.01, "+1/0": 5.03}, "DD-PBE0": {"+2/+1": 5.32, "+1/0": 7.45}}, "methods_agree_on": {"the_stablest_charge": true, "the_sign_from_its_crystal": true, "the_sign_from_the_free_atom": true}, "by_charge": {"0": {"mean_from_its_crystal_eV": {"r²SCAN": 2.76, "r²SCAN+rVV10": 2.79, "PBEsol": 3.62}, "mean_from_the_free_atom_eV": {"r²SCAN": -0.73, "r²SCAN+rVV10": -0.96, "PBEsol": -1.12, "HSE06": -0.51, "DD-PBE0": -0.35}, "r²SCAN_lowest_sites": {"cell 1": {"from_its_crystal_eV": 2.82, "film's_bonds_changed": {"broken": {"Si–O": 1}}, "neighbours_Å": "O 1.87, O 2.05, O 2.07, O 2.21, O 2.50", "guest's_Bader_charge_e": 1.46, "cell's_moment_μB": 4.0, "guest's_Hirshfeld_moment_μB": 3.68, "highest_filled_level": {"over_the_film's_valence_edge_eV": 3.01, "share_on_the_guest": 0.82}, "lowest_empty_level": {"over_the_film's_valence_edge_eV": 5.32, "share_on_the_guest": 0.73}, "atoms_within_3.6_Å_of_the_guest_xyz": "O -1.01 -1.51 -0.43; O 1.10 0.67 -1.60; O 0.73 1.86 0.53; O -0.80 0.50 2.00; O -1.11 1.95 -1.10; Si 0.57 2.39 -1.19; Si -0.09 2.02 1.91; Si -1.33 -2.87 -1.16; Si 2.07 0.04 -2.75; Si -2.19 -0.05 2.72"}, "cell 2": {"from_its_crystal_eV": 2.71, "film's_bonds_changed": {"broken": {"Si–O": 1}}, "neighbours_Å": "O 1.86, O 2.27, Si 2.47", "guest's_Bader_charge_e": 1.09, "cell's_moment_μB": 4.0, "guest's_Hirshfeld_moment_μB": 3.85, "highest_filled_level": {"over_the_film's_valence_edge_eV": 3.02, "share_on_the_guest": 0.87}, "lowest_empty_level": {"over_the_film's_valence_edge_eV": 5.58, "share_on_the_guest": 0.61}, "atoms_within_3.6_Å_of_the_guest_xyz": "O 0.44 -1.00 1.51; O -0.07 1.85 -1.31; Si -1.22 -2.14 -0.11; O 1.27 2.22 0.76; O 2.65 -0.89 -0.88; Si 0.37 3.07 -0.27; O -1.63 1.92 2.11; Si 0.21 -1.33 3.04; O -2.58 -2.06 0.86; O -0.47 -3.41 0.66; O -0.20 0.48 -3.47; Si 0.06 1.97 -2.97"}}}, "+1": {"mean_from_its_crystal_eV": {"r²SCAN": 1.78, "r²SCAN+rVV10": 1.72, "PBEsol": 2.88}, "mean_from_the_free_atom_eV": {"r²SCAN": -1.71, "r²SCAN+rVV10": -2.03, "PBEsol": -1.86, "HSE06": -1.78, "DD-PBE0": -2.31}, "r²SCAN_lowest_sites": {"cell 1": {"from_its_crystal_eV": 1.85, "charge_correction_in_that_eV": 0.44, "film's_bonds_changed": "none", "neighbours_Å": "O 2.10, O 2.11, O 2.60", "guest's_Bader_charge_e": 0.92, "cell's_moment_μB": 5.0, "guest's_Hirshfeld_moment_μB": 4.54, "highest_filled_level": {"over_the_film's_valence_edge_eV": 2.66, "share_on_the_guest": 0.81}, "atoms_within_3.6_Å_of_the_guest_xyz": "O -1.28 1.65 0.15; O 0.79 -1.90 0.46; O 1.52 0.41 -2.07; O -2.89 -0.36 -0.20; O 0.90 2.67 1.21; O -1.66 -2.61 -0.25; Si 2.41 -1.78 0.85; Si -2.89 1.18 0.25; O 3.05 -0.80 -0.28; Si -0.16 -3.18 -0.07; Si -0.67 2.98 0.97; O -1.99 -1.42 2.10; Si -2.68 -1.72 0.64; Si 3.07 0.30 -1.48; O -0.79 0.29 -3.36"}, "cell 2": {"from_its_crystal_eV": 1.71, "charge_correction_in_that_eV": 0.43, "film's_bonds_changed": "none", "neighbours_Å": "O 2.11, O 2.12", "guest's_Bader_charge_e": 0.92, "cell's_moment_μB": 5.0, "guest's_Hirshfeld_moment_μB": 4.61, "highest_filled_level": {"over_the_film's_valence_edge_eV": 2.32, "share_on_the_guest": 0.83}, "atoms_within_3.6_Å_of_the_guest_xyz": "O -0.35 -1.58 1.36; O 0.06 1.78 -1.15; O 1.66 2.22 0.75; O 2.50 -1.20 -0.80; Si 0.58 2.99 -0.12; Si -1.41 -2.66 0.64; O -1.39 -2.60 -0.98; O -0.13 0.42 -3.27; Si 0.12 1.94 -2.81; Si -0.07 -1.60 3.04; O -1.71 1.90 2.32"}}}, "+2": {"mean_from_its_crystal_eV": {"r²SCAN": 2.92, "r²SCAN+rVV10": 2.79, "PBEsol": 3.89}, "mean_from_the_free_atom_eV": {"r²SCAN": -0.57, "r²SCAN+rVV10": -0.95, "PBEsol": -0.86, "HSE06": -1.03, "DD-PBE0": -2.13}, "r²SCAN_lowest_sites": {"cell 1": {"from_its_crystal_eV": 3.01, "charge_correction_in_that_eV": 1.81, "film's_bonds_changed": "none", "neighbours_Å": "O 2.01, O 2.01, O 2.06, O 2.17", "guest's_Bader_charge_e": 1.49, "cell's_moment_μB": 4.0, "guest's_Hirshfeld_moment_μB": 3.7, "highest_filled_level": {"over_the_film's_valence_edge_eV": -1.02, "share_on_the_guest": 0.86}, "lowest_empty_level": {"over_the_film's_valence_edge_eV": 1.61, "share_on_the_guest": 0.77}, "atoms_within_3.6_Å_of_the_guest_xyz": "O 0.96 0.92 1.51; O 1.70 -1.03 -0.34; O -0.98 -1.23 -1.34; O -1.48 0.60 1.46; O -0.04 -2.74 0.54; Si -0.38 1.48 2.36; Si -1.44 -2.44 -0.26; Si 1.58 -2.58 0.37; O -2.47 -1.69 0.72; Si 3.12 -0.22 -0.78; O 3.04 1.20 -0.02; Si -2.81 -0.43 1.68; Si 2.47 1.67 1.40; Si -0.31 -1.75 -2.81; O 0.93 1.82 -2.64; O 0.78 -0.69 -3.19"}, "cell 2": {"from_its_crystal_eV": 2.82, "charge_correction_in_that_eV": 1.76, "film's_bonds_changed": "none", "neighbours_Å": "O 2.04, O 2.11, O 2.11, O 2.13", "guest's_Bader_charge_e": 1.52, "cell's_moment_μB": 4.0, "guest's_Hirshfeld_moment_μB": 3.76, "highest_filled_level": {"over_the_film's_valence_edge_eV": -1.3, "share_on_the_guest": 0.88}, "lowest_empty_level": {"over_the_film's_valence_edge_eV": 1.22, "share_on_the_guest": 0.78}, "atoms_within_3.6_Å_of_the_guest_xyz": "O -1.53 -0.95 -0.96; O 1.39 -1.38 -0.80; O 0.99 1.74 0.68; O -1.38 1.15 1.15; Si -0.38 2.45 1.36; O 2.48 -0.49 1.40; O -2.56 -1.13 1.38; Si 2.85 -1.37 0.06; Si -2.60 -1.86 -0.03; Si -1.57 -0.94 -2.67; Si -2.47 0.26 2.14; O -0.10 -1.48 -3.00; Si 1.13 -2.23 -2.25; Si 2.38 2.66 0.34"}}}}, "doubts": ["The cells are too small for a higher charge, which may be stabler."], "run_times": ["the guest's starting places, by geometry alone, 2 runs: 9 to 13 s each on 4 vCPUs (AMD EPYC 9755).", "relaxations with a learned potential, and not DFT, 12 runs (109 atoms): 4 to 25 s each on one shared H100.", "relaxations at each charge, in r²SCAN at the searches' cutoff, in our DFT code, 2 runs (109 atoms): 164 to 203 s each on one H100.", "single points in r²SCAN, then r²SCAN+rVV10, then PBEsol, with the search for lower states, in our DFT code, 8 runs (108 to 109 atoms): 68 to 438 s each on 8 vCPUs (AMD EPYC, AMD EPYC 9755, Intel Xeon).", "single points in HSE06, then DD-PBE0, with the search for lower states, in our DFT code, 2 runs (108 atoms): 13 to 14 s each on one H200.", "single points in HSE06, then DD-PBE0, with the search for lower states, in our DFT code, 6 runs (109 atoms): 31 to 49 s each on one H100.", "relaxations of the film with the guest taken out, in r²SCAN at the searches' cutoff, in our DFT code, 2 runs (108 atoms): 256 to 326 s each on 4 vCPUs (AMD EPYC 9755).", "the free atom in r²SCAN, in our DFT code (1 atoms): 26 s on 8 vCPUs (AMD EPYC).", "the free atom in r²SCAN+rVV10, in our DFT code (1 atoms): 35 s on 8 vCPUs (AMD EPYC).", "the free atom in PBEsol, in our DFT code (1 atoms): 19 s on 8 vCPUs (AMD EPYC).", "the free atom in HSE06, in our DFT code (1 atoms): 29 s on 8 vCPUs (AMD EPYC).", "the free atom in DD-PBE0, in our DFT code (1 atoms): 90 s on 8 vCPUs (AMD EPYC 9755).", "the guest's own crystal, relaxed in r²SCAN, in our DFT code (2 atoms): 11 s on 8 vCPUs (AMD EPYC).", "the guest's own crystal, relaxed in r²SCAN+rVV10, in our DFT code (2 atoms): 11 s on 8 vCPUs (AMD EPYC).", "the guest's own crystal, relaxed in PBEsol, in our DFT code (2 atoms): 16 s on 8 vCPUs (AMD EPYC)."]}